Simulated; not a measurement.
{"series": "ZrO2 with n Al on cation sites and n F on anion sites, in a cell of 32 formula units, stress-free", "what_changes": "the number n", "about": "These values are gathered from the members' own records, and the series may have further members that aren't given here. A pair of members is compared in the methods that have both. The methods disagree on it if two put it in opposite orders, each by more than any stated margin, and it's otherwise too close to tell if one is within that margin. Signs are counted likewise. A percentage is null where the mean size is within the margin. Agreement between methods doesn't show that they're right.", "quantities": [{"quantity": "the monoclinic (P2₁/c) phase's energy over the polar phase's, in meV per formula unit"}, {"quantity": "the tetragonal (P4₂/nmc) phase's energy over the polar phase's, in meV per formula unit"}, {"quantity": "the polar phase's gap, in eV", "methods_and_checks": ["DFT, from structures that the learned potential PET-MAD proposed. Each semilocal functional has its own relaxations, and any other method is a single point on those of r²SCAN+rVV10. The gap counts a defect's level. The nearest checks against measurements follow. The HSE06 gap, against a film of Hf0.5Zr0.5O2: 6% too high on 1 value (mark 10%). This met our marks."], "agreement": {"margin": 0.03, "all methods": {"on_each_pair's_order": {"agree": 3, "disagree": 0, "too_close_to_tell": 3}}, "r²SCAN against r²SCAN+rVV10": {"on_each_pair's_order": {"agree": 5, "disagree": 0, "too_close_to_tell": 1}, "mean_difference": 0.015, "mean_absolute_difference_as_percent_of_the_mean_size": 0.3}, "PBEsol against r²SCAN+rVV10": {"on_each_pair's_order": {"agree": 4, "disagree": 0, "too_close_to_tell": 2}, "mean_difference": -0.528, "mean_absolute_difference_as_percent_of_the_mean_size": 11.8}, "LDA against r²SCAN+rVV10": {"on_each_pair's_order": {"agree": 3, "disagree": 0, "too_close_to_tell": 3}, "mean_difference": -0.518, "mean_absolute_difference_as_percent_of_the_mean_size": 11.6}, "HSE06 against r²SCAN+rVV10": {"on_each_pair's_order": {"agree": 5, "disagree": 0, "too_close_to_tell": 1}, "mean_difference": 1.13, "mean_absolute_difference_as_percent_of_the_mean_size": 25.3}}}, {"quantity": "the barrier to uniform reversal by the tetragonal structure, in meV per formula unit"}, {"quantity": "the barrier to uniform reversal across the cation planes, in meV per formula unit"}, {"quantity": "the barrier on the lowest free path found, in meV per formula unit"}, {"quantity": "the polarisation that reverses by the tetragonal structure, in μC/cm²", "methods_and_checks": ["DFT, from structures that the learned potential PET-MAD proposed. Each semilocal functional has its own relaxations, and any other method is a single point on those of r²SCAN+rVV10. The nearest checks against measurements follow, for r²SCAN+rVV10. The polarisation by the tetragonal route, against spontaneous ones inferred from Y-doped HfO2 films: 12% off on 3 values (mark 20%). This met our marks. That polarisation, against √3 times the remanent one of (111) HfO2 films with Ce, Y or Zr: 2.1 times as large on 5 values (mark 20%); the changes are 46% off; 2 of 2 go the right way. This missed our marks. A remanent value counts only the part of a film that is polar and switches."]}, {"quantity": "the polarisation that reverses across the cation planes, in μC/cm²", "methods_and_checks": ["DFT, from structures that the learned potential PET-MAD proposed. Each semilocal functional has its own relaxations, and any other method is a single point on those of r²SCAN+rVV10. The nearest checks against measurements follow, for r²SCAN+rVV10. The polarisation by the tetragonal route, against spontaneous ones inferred from Y-doped HfO2 films: 12% off on 3 values (mark 20%). This met our marks. That polarisation, against √3 times the remanent one of (111) HfO2 films with Ce, Y or Zr: 2.1 times as large on 5 values (mark 20%); the changes are 46% off; 2 of 2 go the right way. This missed our marks. A remanent value counts only the part of a film that is polar and switches."], "agreement": {"margin": 0.3, "all methods": {"on_each_pair's_order": {"agree": 3, "disagree": 0}}, "r²SCAN against r²SCAN+rVV10": {"on_each_pair's_order": {"agree": 3, "disagree": 0}, "mean_difference": 1.57, "mean_absolute_difference_as_percent_of_the_mean_size": 2.3}, "PBEsol against r²SCAN+rVV10": {"on_each_pair's_order": {"agree": 3, "disagree": 0}, "mean_difference": -0.467, "mean_absolute_difference_as_percent_of_the_mean_size": 0.7}, "LDA against r²SCAN+rVV10": {"on_each_pair's_order": {"agree": 3, "disagree": 0}, "mean_difference": -0.833, "mean_absolute_difference_as_percent_of_the_mean_size": 1.2}}}]}